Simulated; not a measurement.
{"formula": "CuAuAl2Se4", "space_group": "I-42m", "property": "lattice thermal conductivity", "of": {"temperature_K": 600}, "method": {"name": "the phonons' Boltzmann equation with three-phonon, four-phonon and isotope scattering, and wave-like tunnelling between branches, on forces from r²SCAN", "program": "The DFT code, phono3py 4.13 and FourPhonon 1.3, with our own scripts for the force constants", "known_error": "In our tests near 300 K, some in PBEsol, crystals that were too anharmonic for this method or had imaginary modes came out at 0.3 to 4 times the measured value."}, "notes": ["Cu and Au are ordered here on sites with like surroundings, over which a real sample may mix them at random. The conductivity is the ordered model's. Scattering by disorder is left out, so the disordered alloy's may be several times lower, above all where it mixes unlike masses.", "Wavevectors q are in the reciprocal axes of the conventional cell.", "The values leave out spin–orbit coupling.", "The remaining notes are on the crystal's structure and ground state.", "r²SCAN puts Cu's and Ag's filled d levels too high, so such a compound's gap is typically 0.6 to 1.1 eV too narrow, and can close."], "caution": "Some of these results are doubtful; see the notes after them.", "structure": {"cell": {"a": 5.612, "c": 11.615}, "sites": [["Cu", "2a", 0, 0, 0], ["Au", "2b", 0, 0, 0.5], ["Al", "4d", 0, 0.5, 0.25], ["Se", "8i", 0.2354, 0.2354, 0.1308]], "relaxed_in": "r²SCAN", "starting_structure": "a calculated one from the Alexandria database"}, "values": {"conductivity_W_per_m_K": null}, "ground_state": {"method": "r²SCAN", "program": "dft", "energy_above_hull_meV_per_atom": 83, "magnetic_order": "none"}, "notes_on_the_results": {"notes": ["The conductivity isn't settled, since in displacements as large as thermal motion's at 600 K the cubic forces are 31.1% of the harmonic ones, and we trust force constants of the lattice at rest only up to 30%. The fitted force constants give no imaginary phonon.", "Its phonons' widths are on average 55.9% of their frequencies, counting none as over 100%, where we trust this perturbation theory only up to 8%. The solution itself came to 0.40 W/(m K), as a mean over directions. That and the figures below may be far off, and count as no values. In our tests, crystals that were too anharmonic mostly came out at 0.4 to 0.9 times their measured conductivities, but CuI at 4 times. The force constants were fitted to the forces in 140 randomly displaced supercells, with Born charges found by perturbation theory with r²SCAN.", "By direction, the solution came to 0.42 W/(m K) in the plane of a and b, and 0.37 along c.", "The heat capacity is 1.78 MJ/(m³ K). In displacements as large as classical thermal motion's, the cubic forces are 31% of the harmonic ones. The strongest bonds set that figure, which says little of a loosely held atom. Over all the modes, most of which carry little heat, the phonons' widths are on average 55.9% of their frequencies. Four-phonon collisions make 56% of the scattering of those that carry the heat.", "Half of the heat is carried by phonons below 96 cm⁻¹, and nine tenths below 363, in a spectrum that reaches 400 and whose widest gap runs from 210 to 306. Half is carried by free paths of over 0.52 nm, in modes that hold 3.5% of the heat capacity. Half is carried by phonons that are faster than 2.1 km/s, and half by those that live longer than 0.25 ps. These medians follow whichever modes still carry the heat, so more scattering can raise them.", "By frequency, 62% of the heat is carried below 100 cm⁻¹, and from there, in steps of 50 cm⁻¹, the shares are 17, 2, 0, 0, 6 and 13%. By branch, counted from the lowest at each wavevector, the first 6 carry 0, 0, 0, 4, 5 and 6%, and the other 18 together 84%.", "These are the 8 modes with the largest shares of the heat on this mesh of 1,210 wavevectors, each with its number of equivalent wavevectors, its frequency, speed and lifetime, and their joint share: branch 8 at q = (2/11, 1/11, 3/5), ×16, 98 cm⁻¹, 3.4 km/s, 0.31 ps, 1.6%; branch 8 at q = (3/11, 1/11, 1/5), ×16, 98 cm⁻¹, 3.2 km/s, 0.30 ps, 1.4%; branch 8 at q = (3/11, 1/11, 2/5), ×16, 104 cm⁻¹, 3.3 km/s, 0.25 ps, 1.3%; branch 8 at q = (2/11, 1/11, 2/5), ×16, 91 cm⁻¹, 3.1 km/s, 0.28 ps, 1.2%; branch 9 at q = (4/11, 1/11, 1/5), ×16, 112 cm⁻¹, 3.1 km/s, 0.23 ps, 1.0%; branch 8 at q = (5/11, 4/11, 3/5), ×16, 80 cm⁻¹, 2.3 km/s, 0.43 ps, 1.0%; branch 7 at q = (5/11, 2/11, 3/5), ×16, 87 cm⁻¹, 2.3 km/s, 0.37 ps, 0.9%; branch 8 at q = (5/11, 4/11, 2/5), ×16, 78 cm⁻¹, 2.3 km/s, 0.39 ps, 0.9%. The modes nearest Γ also stand for the longer waves that the mesh misses, so their shares, and those of the lowest frequencies, depend on the mesh. The four-phonon rates are sampled at random, so the lifetime and share of a mode that is scattered mostly that way can be far off.", "It would be 29% higher without four-phonon scattering, the same with one isotope of each element, and the same by relaxation times, which treat every collision as resisting the flow. Tunnelling between modes gives 82% of it, or 0.33 W/(m K), which is left out of the shares of the heat above. In grains of 100 nm, whose walls scatter every phonon, it is 0.40 W/(m K), or 100% as much. That includes 0.33 W/(m K) of tunnelling, which was calculated again with the walls' scattering added to the modes' widths. Of the heat in those grains, tunnelling aside, half is carried below 96 cm⁻¹ and nine tenths below 363, and the lowest three branches carry 0%. With tunnelling, the conductivity within such a grain is 0.42 W/(m K) along a, 0.42 along b and 0.37 along c. Tunnelling isn't calculated again for the mean values without four-phonon scattering and with one isotope of each element, but is held at 0.33 W/(m K).", "By the fitted force constants, the lowest optical mode at Γ is 21 cm⁻¹, moving the atoms mostly perpendicular to c, with 54% of its kinetic energy on Au, 34% on Se and 12% on Al; and the lowest mode of the waves that double the cell, at q = (1/2, 1/2, 0), is 9 cm⁻¹, moving the atoms mostly perpendicular to c, with 79% of its kinetic energy on Au and 15% on Se. Under 40 cm⁻¹ the fit can be off by tens of cm⁻¹, and can hide a weak instability. A mode can be low because its atoms are heavy, so these shares needn't show which atom is held most loosely.", "At 600 K its phonons are strongly damped. Heat then also shifts their frequencies, which is left out, and can change the value by a third or more.", "A separate calculation of its harmonic spectrum, by frozen waves, found no imaginary mode at its own wavevectors."]}, "run_times": {"this_property": ["Drawing of randomly displaced supercells: 1 s on 4 vCPUs (AMD EPYC).", "r²SCAN single point, 80 runs: from 5 s (32 atoms, 12 k-points) to 35 s (40 atoms, 16 k-points) on 16 vCPUs, summing to 18 min.", "r²SCAN single point, 64 runs: from 13 s (24 atoms, 9 k-points) to 52 s (40 atoms, 6 k-points) on 4 vCPUs, summing to 32 min.", "r²SCAN DFPT permittivity and Born charges with their ground state (8 atoms, 200 k-points, further k-points of its own for the field's response): 75 s on 16 vCPUs (Intel Xeon).", "phono3py and FourPhonon, phonon Boltzmann transport with three-phonon scattering and randomly sampled four-phonon processes, after a fit of force constants to given forces (8 atoms, 1,210 three-phonon q-points): 2.7 min on 16 vCPUs (Intel Xeon).", "Together these used 8.0 vCPU-hours."]}}